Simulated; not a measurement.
{"formula": "Hf6MnAl2", "space_group": "P-62m", "property": "altermagnetism and spin splitting", "method": {"name": "r²SCAN", "program": "dft", "known_error": "Its classing of a given order agreed with a second analysis for all 137 antiferromagnets in our tests, so it is as sure as the calculated order and structure."}, "notes": ["The values leave out spin–orbit coupling.", "The remaining notes are on the crystal's structure and ground state.", "A non-collinear magnetic order, of which none was calculated, may be lower.", "r²SCAN can give a metal moments that are too large, or that the real one lacks, and can choose the wrong order."], "structure": {"cell": {"a": 7.869, "c": 3.317}, "sites": [["Hf", "3f", 0.3865, 0, 0], ["Hf", "3g", 0.7383, 0, 0.5], ["Mn", "1a", 0, 0, 0], ["Al", "2d", "1/3", "2/3", 0.5]], "relaxed_in": "r²SCAN", "starting_structure": "a calculated one from the Alexandria database"}, "values": {"is_altermagnet": false, "largest_spin_moment_within_a_sphere_μB": 2.52}, "ground_state": {"method": "r²SCAN", "program": "dft", "energy_above_hull_meV_per_atom": 36, "magnetic_order": "antiferromagnetic"}, "notes_on_the_results": {"notes": ["In the calculated order, spins are opposed in all of the Mn–Mn pairs at 3.32 Å. The real crystal's pattern can be another.", "It isn't an altermagnet, since a translation takes one spin's atoms to the other's, which makes the two spins' bands the same at every k-point. None of the orders that were searched is one."]}}